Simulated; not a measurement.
{"formula": "ScFe4Ge6", "space_group": "Fmm2", "property": "orbital make-up of the electronic states", "method": {"name": "r²SCAN, with Löwdin's projections of the states", "program": "our DFT code", "known_error": "In our tests on 61 crystals, our DFT code and VASP agreed within 0.05 eV on a centre and 1 point on a share nine times in ten, but another choice of orbitals often changes a share by 10 to 60% of itself, and typically moves a centre by 0.1 eV, or by 0.3 for an early metal's d and 0.7 for a metal's p."}, "notes": ["Our DFT code projects the states on free atoms' orbitals, made orthogonal by Löwdin's method, and our own script averages over energy, so counts and shares are approximate.", "A shell's centre is the mean energy of the middle 80% of its filled states, over all its element's atoms, and its marks are the means around their 10% and 90% points. Its count includes its share of the bonds, so a formally empty shell has one too.", "Energies are from the Fermi level, and states are counted down to −12 eV, or −17 for Sc 3d, Ge 4s and Ge 4p. A shell may have gaps between its marks, so its centre is a mean and needn't be a level. Weight in a distant band can pull a mark far out, and the centre too.", "Densities of states are of both spins, and are converged to about 5%, except beside narrow peaks and in dips. Those at the Fermi level are averaged over about 0.1 eV, so beside a steep edge they take in its tail.", "The rest of the states lies in shells that aren't named, such as most elements' outer s, or in no orbital, as between the atoms. Most metals' empty p shells aren't projected on, so their neighbours' counts and shares take in part of that weight.", "The d shell of Sc is wide enough to take in part of the neighbours' states, so its weight in the filled states and at the Fermi level can be too high.", "The remaining notes are on the crystal's structure and ground state.", "r²SCAN puts the magnetic metals Cr, Fe and Co too low in energy beside many of their compounds, so one that has been made can seem unstable, most of all where that element is among its competing phases.", "r²SCAN can give a metal moments that are too large, or that the real one lacks, and can choose the wrong order."], "structure": {"cell": {"a": 8.651, "b": 8.685, "c": 8.725}, "sites": [["Sc", "4a", 0, 0, 0], ["Fe", "8c", 0, 0.1653, 0.3967], ["Fe", "8d", 0.1662, 0, 0.5632], ["Ge", "8b", 0.25, 0.25, 0.4809], ["Ge", "8c", 0, 0.1753, 0.6907], ["Ge", "8d", 0.1864, 0, 0.2787]], "relaxed_in": "r²SCAN", "starting_structure": "a calculated one from the Alexandria database"}, "values": {"filled_shells": {"Sc 3d": {"electrons_per_atom": 1.8, "centre_eV": -2.32, "lower_mark_eV": -7.2, "upper_mark_eV": -0.6}, "Fe 3d": {"electrons_per_atom": 7.0, "centre_eV": -1.99, "lower_mark_eV": -4.3, "upper_mark_eV": -0.6}, "Ge 4s": {"electrons_per_atom": 1.5, "centre_eV": -8.8, "lower_mark_eV": -11.4, "upper_mark_eV": -3.9}, "Ge 4p": {"electrons_per_atom": 2.8, "centre_eV": -3.69, "lower_mark_eV": -8.2, "upper_mark_eV": -1.1}}, "states_at_the_fermi_level_per_eV_per_atom": 0.11, "mean_states_per_eV_per_atom_in_ranges_from_the_fermi_level": {"−1.5 to 0 eV": 0.9, "−0.3 to 0 eV": 0.42, "0 to 0.3 eV": 0.13, "0 to 1.5 eV": 0.51}, "shares_at_the_fermi_level_percent": {"Fe 3d": 75, "Ge 4p": 14, "Sc 3d": 6, "Ge 4s": 1, "the rest": 4}, "states_at_the_fermi_level_per_eV_per_atom_of_its_element": {"Sc 3d": 0.075, "Fe 3d": 0.24, "Ge 4s": 0.003, "Ge 4p": 0.029}}, "ground_state": {"method": "r²SCAN", "program": "our DFT code", "energy_above_hull_meV_per_atom": 141, "magnetic_order": "antiferromagnetic"}, "notes_on_the_results": {"notes": ["Within 1.5 eV of the Fermi level the density of states, per eV and atom and averaged over about 0.1 eV, is highest (1.38) at −1.35 eV. Within 1.5 eV of the Fermi level it is lowest (0.097) at +0.05 eV.", "The remaining notes are on the crystal's structure and ground state.", "The crystal's relaxation began in space group I-42m with 11 atoms in the primitive cell, and didn't keep that symmetry."]}, "run_times": {"this_property": ["Our DFT code, r²SCAN single point with density of states (22 atoms, 144 k-points, 968-point k-mesh for the density of states, spin-polarised): 6.6 min on 16 vCPUs (AMD EPYC)."]}}